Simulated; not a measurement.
{"reaction": "P(SH)3 → P(SH)2 + SH", "what": "Loss of SH from tris(sulfanyl)phosphine as a radical, in the gas", "ligands": {"SH": "sulfanyl"}, "about": "Each species is calculated as one uncharged molecule in vacuum, in its lowest form found, whatever its form in a real solid, liquid or vapour. Molecules are chosen to fill series, and some have never been made.", "series": ["Loss of SH from M(SH)3 as a radical, in the gas", "Loss of X from PX3 as a radical, in the gas", "Loss of SH from P(SH)Z2 as a radical, in the gas"], "method": {"program": "The DFT code, in Gaussian basis sets, with all electrons and scalar relativity (X2C).", "structures": "Shapes, conformers and spins were searched with the learned potential OrbMol-v2. The lowest few of each spin were then relaxed in PBE0-D3(BJ), which also gave the harmonic vibrations. That used x2c-TZVPPall on C and H, and the energies' basis on other atoms.", "energies": "Single points on those structures, each with a search for lower electronic states, in x2c-TZVPPall (quadruple zeta from K on) with added diffuse functions, and with no counterpoise correction. Open shells are unrestricted, and so is a singlet where that lowers it. Each species has the spin that is lowest in ωB97M-V, which is the main method. ωB97M(2) is a double hybrid.", "CCSD(T)": "On restricted Hartree–Fock orbitals, in x2c-TZVPPall, plus MP2's change on going to x2c-QZVPPall with added diffuse functions. Hf to Hg instead have cc-pwCVTZ-PP and cc-pwCVQZ-PP, with core potentials. The valence is correlated, with any shells just under it, and the rest is frozen. It isn't extrapolated to a complete basis.", "thermal_terms": "An ideal gas at 1 bar, of rigid rotors with PBE0-D3(BJ)'s unscaled harmonic vibrations. The entropy of modes under about 100 cm⁻¹ is damped by Grimme's formula. Only one conformer counts, so entropies and free energies of floppy molecules are rough. All the methods share these terms, and the spin–orbit shift.", "charges_and_bond_orders": "Intrinsic charges and spin populations come from the DFT code's own form of intrinsic atomic orbitals, and bond orders are Wiberg–Mayer indices in similar orbitals.", "spin_orbit_coupling": "Only degenerate radicals' first-order lowering is counted, from their PBE0 orbitals, or for a free atom from the DFT code's built-in PBE atom."}, "check_against_measurements": "This reaction counts as unchecked, as the check had too few cases like it. On 36 measured main-group bond enthalpies (nearly all to H, halogens or alkyls, and none of them to Ga or In), ωB97M-V is off by a mean of 10 kJ/mol (3.1%), and passes the marks that were set beforehand.", "check_of_the_search": "Of 139 random reactions that were searched again, with 2.5 times the effort and other random starts, 0 of 263 species and 2 of 32 saddles came out over 4 kJ/mol lower. The largest fall in a barrier was 41 kJ/mol (13%). The reaction enthalpies moved by a mean of 0.1 kJ/mol (0.04%). That leaves out 1 whose repeat hadn't ended.", "products_less_reactants": {"enthalpy_at_298_K_kJ_per_mol": {"ωB97M-V": 258.5, "PBE0-D3(BJ)": 253.5, "r²SCAN-D4": 244.2, "ωB97M(2)": 257.9, "CCSD(T)": 249.3}, "agreement": "The 5 values agree on its sign. They span 14 kJ/mol, or 6% of ωB97M-V's.", "its_parts_kJ_per_mol": {"ωB97M-V electronic energy": 267.9, "spin–orbit shift": -2.3, "PBE0-D3(BJ) zero-point energy": -11.0, "heating to 298 K": 4.0}, "PBE0-D3(BJ)_entropy_at_298_K_J_per_mol_K": 160, "ωB97M-V_Gibbs_energy_at_1_bar_kJ_per_mol": {"298 K": 211, "500 K": 178, "700 K": 146}, "D3(BJ)_dispersion's_part_of_PBE0's_value_kJ_per_mol": 9.7}, "the_broken_bond_in_PBE0-D3(BJ)": {"ligand": "SH", "distances_Å": {"P–S": 2.123}, "bond_order": 0.98, "relaxed_force_constant_N_per_m": 216, "ligand's_intrinsic_charge_e": -0.12, "ligand's_Bader_charge_e": -0.32, "electronic_energy_to_part_the_unrelaxed_fragments_kJ_per_mol": 270, "their_relaxation_afterwards_kJ_per_mol": {"the rest": -8, "the ligand": 0}}, "ceilings_on_the_rate": {"method": "A rough ceiling, as no path was searched: the equilibrium constant, times the rate at which the two products would rejoin if every collision of hard spheres 5 Å across did so, and at most kT/h. A barrier to rejoining, a change of spin or the need to line up makes the real rate lower, perhaps by powers of ten. It's the forward rate alone, in the high-pressure limit, so a small molecule at a reactor's pressure can be far slower, and a surface far faster. The rates aren't checked against measurements, and an error of 10 kJ/mol changes one 8-fold at 300 °C. The methods share their entropies, whose error can be tenfold too, and isn't in the spread.", "200 °C": {"log10_of_the_rate_per_s": {"ωB97M-V": -10.3, "PBE0-D3(BJ)": -9.7, "r²SCAN-D4": -8.7, "ωB97M(2)": -10.2, "CCSD(T)": -9.2}, "spread_across_methods_in_powers_of_ten": 1.6, "in_ωB97M-V": {"set_by": "the products' parting", "ΔH_kJ_per_mol": 258, "log10_of_the_prefactor_of_exp(−ΔH/RT)_per_s": 18.2}}, "300 °C": {"log10_of_the_rate_per_s": {"ωB97M-V": -5.3, "PBE0-D3(BJ)": -4.9, "r²SCAN-D4": -4.0, "ωB97M(2)": -5.3, "CCSD(T)": -4.5}, "spread_across_methods_in_powers_of_ten": 1.3, "in_ωB97M-V": {"set_by": "the products' parting", "ΔH_kJ_per_mol": 258, "log10_of_the_prefactor_of_exp(−ΔH/RT)_per_s": 18.2}}, "400 °C": {"log10_of_the_rate_per_s": {"ωB97M-V": -1.8, "PBE0-D3(BJ)": -1.5, "r²SCAN-D4": -0.7, "ωB97M(2)": -1.8, "CCSD(T)": -1.1}, "spread_across_methods_in_powers_of_ten": 1.1, "in_ωB97M-V": {"set_by": "the products' parting", "ΔH_kJ_per_mol": 257, "log10_of_the_prefactor_of_exp(−ΔH/RT)_per_s": 18.1}}}, "species": [{"species": "P(SH)3", "name": "tris(sulfanyl)phosphine", "formula": "H3PS3", "spin": "singlet", "starts_relaxed": {"by the learned potential": 32, "by DFT, until clearly higher": 5}, "in_PBE0-D3(BJ)": {"bonds_to_the_centre": [{"ligand": "SH", "count": 3, "distances_Å": {"P–S": 2.122}, "bond_order": 0.98, "relaxed_force_constant_N_per_m": 216, "ligand's_intrinsic_charge_e": -0.12}], "angles_degrees": {"S–P–S": [98]}, "centre's_charge_e": {"intrinsic": 0.38, "Bader": 0.97}, "dipole_moment_D": 1.6, "highest_filled_level_eV": -6.78, "orbital_gap_eV": 5.93, "zero_point_energy_kJ_per_mol": 78.7, "entropy_at_298_K_J_per_mol_K": 350, "strongest_harmonic_infrared_bands_[cm⁻¹,km/mol]": [[120, 16], [223, 15], [305, 11], [472, 5], [492, 98]], "atoms_Å": "P 0.000 0.000 0.000; S -0.179 -0.224 -2.103; H -0.951 -1.322 -2.013; S 0.791 1.969 0.034; H -0.415 2.550 0.173; S 1.815 -1.066 0.270; H 1.678 -1.142 1.606"}}, {"species": "P(SH)2", "name": "bis(sulfanyl)phosphorus", "formula": "H2PS2", "spin": "doublet", "⟨S²⟩_in_ωB97M-V": 0.753, "starts_relaxed": {"by the learned potential": 32, "by DFT, until clearly higher": 5}, "in_PBE0-D3(BJ)": {"bonds_to_the_centre": [{"ligand": "SH", "count": 2, "distances_Å": {"P–S": 2.101}, "bond_order": 1.15, "relaxed_force_constant_N_per_m": 245, "ligand's_intrinsic_charge_e": -0.06}], "angles_degrees": {"S–P–S": [95]}, "centre's_charge_e": {"intrinsic": 0.13, "Bader": 0.68}, "centre's_intrinsic_spin_population": 0.78, "dipole_moment_D": 0.88, "highest_filled_level_eV": -5.62, "orbital_gap_eV": 3.05, "zero_point_energy_kJ_per_mol": 51.5, "entropy_at_298_K_J_per_mol_K": 315, "strongest_harmonic_infrared_bands_[cm⁻¹,km/mol]": [[192, 35], [510, 60], [767, 2], [873, 1], [2700, 7]], "atoms_Å": "P 0.000 0.000 0.000; S -0.671 -0.464 -1.936; H 0.503 -0.154 -2.510; S -1.925 0.297 0.785; H -1.534 0.087 2.053"}}, {"species": "SH", "name": "sulfanyl radical", "formula": "HS", "smiles": "[SH]", "spin": "doublet", "⟨S²⟩_in_ωB97M-V": 0.753}], "run_times": ["search over shapes, conformers and spins, with the learned potential OrbMol-v2, 3 runs (2 to 7 atoms): 11 to 22 s each on 4 vCPUs (AMD EPYC, Intel Xeon).", "PBE0-D3(BJ) relaxations and vibrations, in the DFT code, 3 runs (2 to 7 atoms): 5 to 156 s each on 4 vCPUs (AMD EPYC).", "single points in four functionals, with PBE0's charges and bond orders, in the DFT code, 3 runs (2 to 7 atoms): 8 to 55 s each on 4 vCPUs (AMD EPYC).", "CCSD(T) in a triple-zeta basis, and MP2 in a quadruple-zeta one, in the DFT code, 2 runs (5 to 7 atoms): 24 to 25 s each on 8 vCPUs (AMD EPYC).", "CCSD(T) in a triple-zeta basis, and MP2 in a quadruple-zeta one, in the DFT code (2 atoms): 4 s on 4 vCPUs (AMD EPYC).", "PBE0-D3(BJ) single points of the two unrelaxed fragments, in the DFT code (5 atoms): 7 s on 4 vCPUs (AMD EPYC)."]}